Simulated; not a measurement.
{"formula": "C20H17NO2", "space_group": "P1", "property": "electric field gradients and quadrupole couplings", "method": {"name": "r²SCAN+rVV10", "program": "dft", "known_error": "In our tests on 74 crystals, 83 quadrupole couplings of various elements lay typically 10% from the measured ones, and within 25% four times in five, though small ones can be far off."}, "notes": ["The gradients are for atoms at rest. Vzz is the tensor's principal value of largest size. A coupling is the size of eQVzz/h, for the isotope's tabulated quadrupole moment Q (Stone, IAEA, INDC(NDS)-0833, 2021). A site's number counts its element's sites in the structure's order.", "Our tests had no ²H, and no ¹⁴N in a molecule. Where water or a CH₃, NH₃ or NH₄ group turns, a measured coupling is an average, and can be far smaller.", "The remaining notes are on the crystal's structure and ground state.", "In a crystal of molecules, the gap in r²SCAN+rVV10 was typically 35 to 45% narrower than by G₀W₀ in our tests."], "caution": "Some of these results are doubtful; see the notes after them.", "structure": {"cell": {"a": 7.024, "b": 10.581, "c": 10.362, "alpha": 69.91, "beta": 79.85, "gamma": 80.49}, "sites": [["C", "1a", 0, 0, 0], ["C", "1a", -0.0179, 0.3352, 0.6175], ["C", "1a", 0.0006, 0.7984, 0.2002], ["C", "1a", 0.0678, 0.1211, 0.688], ["C", "1a", 0.0827, 0.9227, 0.9126], ["C", "1a", 0.0866, 0.7186, 0.12], ["C", "1a", 0.0949, 0.1665, 0.5434], ["C", "1a", 0.113, 0.9823, 0.7635], ["C", "1a", 0.1274, 0.78, 0.9743], ["C", "1a", 0.127, 0.5687, 0.1851], ["C", "1a", 0.167, 0.084, 0.4635], ["C", "1a", 0.1902, 0.895, 0.6829], ["C", "1a", 0.1869, 0.0993, 0.3125], ["C", "1a", 0.2079, 0.6988, 0.8887], ["C", "1a", 0.215, 0.95, 0.5372], ["C", "1a", 0.2384, 0.754, 0.7485], ["C", "1a", 0.2645, 0.2269, 0.2105], ["C", "1a", 0.316, 0.9672, 0.3131], ["C", "1a", 0.3595, 0.3698, 0.8231], ["C", "1a", 0.4158, 0.2226, 0.8208], ["C", "1a", 0.4643, 0.3847, 0.598], ["C", "1a", 0.4867, 0.2484, 0.6698], ["C", "1a", 0.4944, 0.5858, 0.3908], ["C", "1a", 0.519, 0.4428, 0.4541], ["C", "1a", 0.5511, 0.6433, 0.2532], ["C", "1a", 0.569, 0.1417, 0.914], ["C", "1a", 0.5682, 0.1672, 0.5898], ["C", "1a", 0.6038, 0.3567, 0.3737], ["C", "1a", 0.6239, 0.2156, 0.447], ["C", "1a", 0.6363, 0.5629, 0.1676], ["C", "1a", 0.6604, 0.7762, 0.9588], ["C", "1a", 0.6647, 0.4187, 0.2275], ["C", "1a", 0.693, 0.6255, 0.0238], ["C", "1a", 0.6786, 0.9989, 0.5147], ["C", "1a", 0.7319, 0.8539, 0.5307], ["C", "1a", 0.7528, 0.3416, 0.141], ["C", "1a", 0.7798, 0.5453, 0.9441], ["C", "1a", 0.8099, 0.404, 0.002], ["C", "1a", 0.9169, 0.4792, 0.6009], ["C", "1a", 0.9559, 0.9384, 0.1406], ["H", "1a", 0.0404, 0.5325, 0.5963], ["H", "1a", 0.0383, 0.516, 0.148], ["H", "1a", 0.0413, 0.0952, 0.2906], ["H", "1a", 0.0936, 0.5392, 0.2974], ["H", "1a", 0.1787, 0.3155, 0.2298], ["H", "1a", 0.2435, 0.5911, 0.9369], ["H", "1a", 0.208, 0.3895, 0.8649], ["H", "1a", 0.2793, 0.5321, 0.1608], ["H", "1a", 0.2818, 0.9203, 0.2428], ["H", "1a", 0.2975, 0.6908, 0.6846], ["H", "1a", 0.2527, 0.2337, 0.1046], ["H", "1a", 0.2861, 0.1694, 0.8496], ["H", "1a", 0.4164, 0.2295, 0.2189], ["H", "1a", 0.4701, 0.9836, 0.2921], ["H", "1a", 0.4293, 0.6484, 0.4543], ["H", "1a", 0.455, 0.3964, 0.8803], ["H", "1a", 0.5113, 0.1186, 0.0234], ["H", "1a", 0.505, 0.8123, -0.0408], ["H", "1a", 0.5309, 0.7523, 0.2068], ["H", "1a", 0.6214, 0.0464, 0.8942], ["H", "1a", 0.633, 0.7931, 0.6134], ["H", "1a", 0.693, 0.1986, 0.8929], ["H", "1a", 0.729, 0.8071, 0.8515], ["H", "1a", 0.721, 0.8283, 0.0139], ["H", "1a", 0.7746, 0.2326, 0.1851], ["H", "1a", 0.7234, 0.8367, 0.4343], ["H", "1a", 0.8274, 0.594, 0.835], ["H", "1a", 0.8806, 0.8209, 0.5569], ["H", "1a", 0.8502, 0.5278, 0.5059], ["H", "1a", 0.8777, 0.3433, 0.9368], ["H", "1a", 0.8851, 0.9986, 0.2056], ["H", "1a", 0.8104, 0.487, 0.6888], ["H", "1a", 0.9663, 0.108, 0.9545], ["H", "1a", 0.9683, 0.7507, 0.3113], ["O", "1a", 0.0399, 0.3026, 0.4983], ["O", "1a", 0.2823, 0.8725, 0.4535], ["O", "1a", 0.3848, 0.4612, 0.6803], ["O", "1a", 0.6041, 0.0296, 0.6332], ["N", "1a", -0.0048, 0.2337, 0.7304], ["N", "1a", 0.6929, 0.1031, 0.4036]], "relaxed_in": "r²SCAN+rVV10", "starting_structure": "a measured one from the Crystallography Open Database"}, "values": {"sites": {"C1": {"Vzz_1e21_V_per_m2": 2.87, "asymmetry": 0.24}, "C2": {"Vzz_1e21_V_per_m2": -3.33, "asymmetry": 0.45}, "C3": {"Vzz_1e21_V_per_m2": 2.61, "asymmetry": 0.3}, "C4": {"Vzz_1e21_V_per_m2": -1.62, "asymmetry": 0.27}, "C5": {"Vzz_1e21_V_per_m2": 2.49, "asymmetry": 0.32}, "C6": {"Vzz_1e21_V_per_m2": 3.0, "asymmetry": 0.31}, "C7": {"Vzz_1e21_V_per_m2": -3.28, "asymmetry": 0.79}, "C8": {"Vzz_1e21_V_per_m2": 1.97, "asymmetry": 0.16}, "C9": {"Vzz_1e21_V_per_m2": 2.52, "asymmetry": 0.1}, "C10": {"Vzz_1e21_V_per_m2": 0.73, "asymmetry": 0.32}, "C11": {"Vzz_1e21_V_per_m2": 1.43, "asymmetry": 0.52}, "C12": {"Vzz_1e21_V_per_m2": 1.77, "asymmetry": 0.35}, "C13": {"Vzz_1e21_V_per_m2": 1.02, "asymmetry": 0.83}, "C14": {"Vzz_1e21_V_per_m2": 2.8, "asymmetry": 0.32}, "C15": {"Vzz_1e21_V_per_m2": -3.38, "asymmetry": 0.34}, "C16": {"Vzz_1e21_V_per_m2": 2.91, "asymmetry": 0.35}, "C17": {"Vzz_1e21_V_per_m2": 0.88, "asymmetry": 0.5}, "C18": {"Vzz_1e21_V_per_m2": 4.68, "asymmetry": 0.2}, "C19": {"Vzz_1e21_V_per_m2": 4.63, "asymmetry": 0.17}, "C20": {"Vzz_1e21_V_per_m2": 1.14, "asymmetry": 0.96}, "C21": {"Vzz_1e21_V_per_m2": -3.42, "asymmetry": 0.29}, "C22": {"Vzz_1e21_V_per_m2": 1.31, "asymmetry": 0.59}, "C23": {"Vzz_1e21_V_per_m2": 2.94, "asymmetry": 0.34}, "C24": {"Vzz_1e21_V_per_m2": 1.7, "asymmetry": 0.39}, "C25": {"Vzz_1e21_V_per_m2": 2.76, "asymmetry": 0.34}, "C26": {"Vzz_1e21_V_per_m2": 0.93, "asymmetry": 0.31}, "C27": {"Vzz_1e21_V_per_m2": -3.28, "asymmetry": 0.79}, "C28": {"Vzz_1e21_V_per_m2": 2.0, "asymmetry": 0.15}, "C29": {"Vzz_1e21_V_per_m2": -1.61, "asymmetry": 0.31}, "C30": {"Vzz_1e21_V_per_m2": 2.53, "asymmetry": 0.11}, "C31": {"Vzz_1e21_V_per_m2": 0.76, "asymmetry": 0.24}, "C32": {"Vzz_1e21_V_per_m2": 2.47, "asymmetry": 0.32}, "C33": {"Vzz_1e21_V_per_m2": 2.96, "asymmetry": 0.32}, "C34": {"Vzz_1e21_V_per_m2": -3.29, "asymmetry": 0.48}, "C35": {"Vzz_1e21_V_per_m2": 1.11, "asymmetry": 0.34}, "C36": {"Vzz_1e21_V_per_m2": 2.85, "asymmetry": 0.24}, "C37": {"Vzz_1e21_V_per_m2": 2.63, "asymmetry": 0.29}, "C38": {"Vzz_1e21_V_per_m2": 2.98, "asymmetry": 0.18}, "C39": {"Vzz_1e21_V_per_m2": 1.14, "asymmetry": 0.29}, "C40": {"Vzz_1e21_V_per_m2": 2.98, "asymmetry": 0.17}, "H1": {"Vzz_1e21_V_per_m2": 2.7, "asymmetry": 0.03, "isotope": "2H", "quadrupole_coupling_size_MHz": 0.187, "highest_NQR_line_MHz": 0.141}, "H2": {"Vzz_1e21_V_per_m2": 2.76, "asymmetry": 0.03, "isotope": "2H", "quadrupole_coupling_size_MHz": 0.19, "highest_NQR_line_MHz": 0.144}, "H3": {"Vzz_1e21_V_per_m2": 2.62, "asymmetry": 0.01, "isotope": "2H", "quadrupole_coupling_size_MHz": 0.181, "highest_NQR_line_MHz": 0.136}, "H4": {"Vzz_1e21_V_per_m2": 2.85, "asymmetry": 0.04, "isotope": "2H", "quadrupole_coupling_size_MHz": 0.197, "highest_NQR_line_MHz": 0.15}, "H5": {"Vzz_1e21_V_per_m2": 2.85, "asymmetry": 0.03, "isotope": "2H", "quadrupole_coupling_size_MHz": 0.197, "highest_NQR_line_MHz": 0.149}, "H6": {"Vzz_1e21_V_per_m2": 2.93, "asymmetry": 0.08, "isotope": "2H", "quadrupole_coupling_size_MHz": 0.202, "highest_NQR_line_MHz": 0.156}, "H7": {"Vzz_1e21_V_per_m2": 2.71, "asymmetry": 0.07, "isotope": "2H", "quadrupole_coupling_size_MHz": 0.187, "highest_NQR_line_MHz": 0.144}, "H8": {"Vzz_1e21_V_per_m2": 2.78, "asymmetry": 0.03, "isotope": "2H", "quadrupole_coupling_size_MHz": 0.192, "highest_NQR_line_MHz": 0.145}, "H9": {"Vzz_1e21_V_per_m2": 2.72, "asymmetry": 0.06, "isotope": "2H", "quadrupole_coupling_size_MHz": 0.188, "highest_NQR_line_MHz": 0.144}, "H10": {"Vzz_1e21_V_per_m2": 2.82, "asymmetry": 0.06, "isotope": "2H", "quadrupole_coupling_size_MHz": 0.195, "highest_NQR_line_MHz": 0.149}, "H11": {"Vzz_1e21_V_per_m2": 2.84, "asymmetry": 0.03, "isotope": "2H", "quadrupole_coupling_size_MHz": 0.196, "highest_NQR_line_MHz": 0.149}, "H12": {"Vzz_1e21_V_per_m2": 2.69, "asymmetry": 0.01, "isotope": "2H", "quadrupole_coupling_size_MHz": 0.186, "highest_NQR_line_MHz": 0.14}, "H13": {"Vzz_1e21_V_per_m2": 2.78, "asymmetry": 0.02, "isotope": "2H", "quadrupole_coupling_size_MHz": 0.192, "highest_NQR_line_MHz": 0.145}, "H14": {"Vzz_1e21_V_per_m2": 2.6, "asymmetry": 0.08, "isotope": "2H", "quadrupole_coupling_size_MHz": 0.18, "highest_NQR_line_MHz": 0.139}, "H15": {"Vzz_1e21_V_per_m2": 2.83, "asymmetry": 0.06, "isotope": "2H", "quadrupole_coupling_size_MHz": 0.195, "highest_NQR_line_MHz": 0.149}, "H16": {"Vzz_1e21_V_per_m2": 2.63, "asymmetry": 0.06, "isotope": "2H", "quadrupole_coupling_size_MHz": 0.182, "highest_NQR_line_MHz": 0.139}, "H17": {"Vzz_1e21_V_per_m2": 2.84, "asymmetry": 0.03, "isotope": "2H", "quadrupole_coupling_size_MHz": 0.196, "highest_NQR_line_MHz": 0.149}, "H18": {"Vzz_1e21_V_per_m2": 2.75, "asymmetry": 0.03, "isotope": "2H", "quadrupole_coupling_size_MHz": 0.19, "highest_NQR_line_MHz": 0.144}, "H19": {"Vzz_1e21_V_per_m2": 2.93, "asymmetry": 0.08, "isotope": "2H", "quadrupole_coupling_size_MHz": 0.202, "highest_NQR_line_MHz": 0.156}, "H20": {"Vzz_1e21_V_per_m2": 2.82, "asymmetry": 0.03, "isotope": "2H", "quadrupole_coupling_size_MHz": 0.195, "highest_NQR_line_MHz": 0.148}, "H21": {"Vzz_1e21_V_per_m2": 2.77, "asymmetry": 0.04, "isotope": "2H", "quadrupole_coupling_size_MHz": 0.192, "highest_NQR_line_MHz": 0.145}, "H22": {"Vzz_1e21_V_per_m2": 2.79, "asymmetry": 0.05, "isotope": "2H", "quadrupole_coupling_size_MHz": 0.193, "highest_NQR_line_MHz": 0.147}, "H23": {"Vzz_1e21_V_per_m2": 2.83, "asymmetry": 0.04, "isotope": "2H", "quadrupole_coupling_size_MHz": 0.195, "highest_NQR_line_MHz": 0.149}, "H24": {"Vzz_1e21_V_per_m2": 2.77, "asymmetry": 0.03, "isotope": "2H", "quadrupole_coupling_size_MHz": 0.192, "highest_NQR_line_MHz": 0.145}, "H25": {"Vzz_1e21_V_per_m2": 2.84, "asymmetry": 0.06, "isotope": "2H", "quadrupole_coupling_size_MHz": 0.196, "highest_NQR_line_MHz": 0.15}, "H26": {"Vzz_1e21_V_per_m2": 2.83, "asymmetry": 0.04, "isotope": "2H", "quadrupole_coupling_size_MHz": 0.195, "highest_NQR_line_MHz": 0.148}, "H27": {"Vzz_1e21_V_per_m2": 2.9, "asymmetry": 0.08, "isotope": "2H", "quadrupole_coupling_size_MHz": 0.2, "highest_NQR_line_MHz": 0.154}, "H28": {"Vzz_1e21_V_per_m2": 2.73, "asymmetry": 0.03, "isotope": "2H", "quadrupole_coupling_size_MHz": 0.189, "highest_NQR_line_MHz": 0.143}, "H29": {"Vzz_1e21_V_per_m2": 2.77, "asymmetry": 0.04, "isotope": "2H", "quadrupole_coupling_size_MHz": 0.192, "highest_NQR_line_MHz": 0.145}, "H30": {"Vzz_1e21_V_per_m2": 2.79, "asymmetry": 0.06, "isotope": "2H", "quadrupole_coupling_size_MHz": 0.193, "highest_NQR_line_MHz": 0.148}, "H31": {"Vzz_1e21_V_per_m2": 2.81, "asymmetry": 0.06, "isotope": "2H", "quadrupole_coupling_size_MHz": 0.194, "highest_NQR_line_MHz": 0.148}, "H32": {"Vzz_1e21_V_per_m2": 2.82, "asymmetry": 0.03, "isotope": "2H", "quadrupole_coupling_size_MHz": 0.195, "highest_NQR_line_MHz": 0.148}, "H33": {"Vzz_1e21_V_per_m2": 2.86, "asymmetry": 0.06, "isotope": "2H", "quadrupole_coupling_size_MHz": 0.198, "highest_NQR_line_MHz": 0.151}, "H34": {"Vzz_1e21_V_per_m2": 2.9, "asymmetry": 0.08, "isotope": "2H", "quadrupole_coupling_size_MHz": 0.201, "highest_NQR_line_MHz": 0.154}, "O1": {"Vzz_1e21_V_per_m2": 13.6, "asymmetry": 0.25, "isotope": "17O", "quadrupole_coupling_size_MHz": 8.42, "highest_NQR_line_MHz": 2.5}, "O2": {"Vzz_1e21_V_per_m2": 16.7, "asymmetry": 0.87, "isotope": "17O", "quadrupole_coupling_size_MHz": 10.3, "highest_NQR_line_MHz": 2.79}, "O3": {"Vzz_1e21_V_per_m2": 16.9, "asymmetry": 0.84, "isotope": "17O", "quadrupole_coupling_size_MHz": 10.5, "highest_NQR_line_MHz": 2.85}, "O4": {"Vzz_1e21_V_per_m2": 13.6, "asymmetry": 0.24, "isotope": "17O", "quadrupole_coupling_size_MHz": 8.39, "highest_NQR_line_MHz": 2.49}, "N1": {"Vzz_1e21_V_per_m2": -7.74, "asymmetry": 0.16, "Vzz_axis": "at 49° to its shortest bond (to C)", "isotope": "14N", "quadrupole_coupling_size_MHz": 3.83, "highest_NQR_line_MHz": 3.02}, "N2": {"Vzz_1e21_V_per_m2": -7.76, "asymmetry": 0.14, "Vzz_axis": "at 49° to its shortest bond (to C)", "isotope": "14N", "quadrupole_coupling_size_MHz": 3.84, "highest_NQR_line_MHz": 3.02}}}, "ground_state": {"method": "r²SCAN+rVV10", "program": "dft", "energy_above_hull_meV_per_atom": 166, "magnetic_order": "none"}, "notes_on_the_results": {"notes": ["By Löwdin's projections, N1's p orbital along the axis of Vzz holds 1.57 electrons, and the two across it 1.18 each on average; N2's p orbital along the axis of Vzz holds 1.57 electrons, and the two across it 1.18 each on average. These counts move charge from anions to cations, so they compare only between sites with like neighbours, and to about 0.03 electron. In our tests such counts followed large changes of a gradient, but not always those of about 10%.", "Where the asymmetry is near 1, Vzz's sign and axis say little.", "The remaining notes are on the crystal's structure and ground state.", "Its volume ends 7% smaller than in the measured structure from which it began. The calculation leaves out thermal and zero-point expansion."]}, "run_times": {"this_property": ["r²SCAN+rVV10 single point with electric field gradients (80 atoms, 60 k-points): 37 s on 16 vCPUs (AMD EPYC).", "r²SCAN+rVV10 single point (80 atoms, 60 k-points): 54 s on 16 vCPUs (AMD EPYC).", "Together these used 24 vCPU-minutes."]}}